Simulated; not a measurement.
{"formula": "In2GaAlTe4", "space_group": "C2", "property": "Pockels effect", "method": {"name": "r²SCAN perturbation theory for χ⁽²⁾, the Raman tensors and the Born charges, and r²SCAN+rVV10 finite displacements for the vibrations at Γ, in a clamped cell at 0 K and at low optical frequency", "program": "The DFT code, with our own scripts for combining those by Veithen, Gonze and Ghosez's formula", "known_error": "The error of these figures isn't known, since our tests against measurement counted no such run."}, "notes": ["The values leave out spin–orbit coupling.", "The remaining notes are on the crystal's structure and ground state.", "Without spin–orbit coupling, a narrow gap in r²SCAN+rVV10 of a compound of Sb, Te, Hg or Tl can be too wide as well as too narrow."], "caution": "Some of these results are doubtful; see the notes after them.", "structure": {"cell": {"a": 8.89, "b": 10.439, "c": 7.126, "beta": 128.2}, "sites": [["In", "2a", 0, 0, 0], ["In", "2b", 0, 0.2508, 0.5], ["Ga", "2a", 0, 0.4194, 0], ["Al", "2b", 0, 0.6703, 0.5], ["Te", "4c", 0.2071, 0.5295, 0.429], ["Te", "4c", 0.2175, 0.7795, 0.9253]], "relaxed_in": "r²SCAN+rVV10", "starting_structure": "a calculated one from the Alexandria database"}, "values": {"largest_r_pm_per_V": null, "largest_n3r_pm_per_V": null, "largest_n3r_over_the_permittivity_along_the_field_pm_per_V": null}, "ground_state": {"method": "r²SCAN+rVV10", "program": "dft", "energy_above_hull_meV_per_atom": 118, "magnetic_order": "none"}, "notes_on_the_results": {"notes": ["This run failed a check, so its figures are only in these notes, as calculated, and aren't given as values. In r²SCAN+rVV10 the least direct gap is only 0.64 eV, under our limit of 0.7 eV, below which a response of third order depends strongly on the gap, and may not be converged.", "The electrons' response keeps r²SCAN's own gap, which is about 0.6 eV on its k-mesh, though a mesh can miss the band edges. The cell is clamped, as above its acoustic resonances, so the part that a piezoelectric strain adds is left out.", "r in pm/V, with its electrons' and its ions' parts in brackets, and x along a, y along b and z normal to both: r₂₂ = −8.30 (−4.78, −3.52), r₄₃ = −1.80 (−1.39, −0.41), r₆₃ = −1.73 (−1.79, +0.06), r₁₂ = −1.32 (−3.16, +1.84), r₅₂ = −1.30 (−1.06, −0.24), r₆₁ = −1.22 (−2.83, +1.61), and the other independent entries are smaller.", "The largest coefficient for any polarisation of the light and direction of the field is 8.30 pm/V, for light polarised along b and a field along b. The clamped permittivity along that field is 22.1.", "Of that coefficient, taken as positive, the electrons give +4.78 pm/V and the ions +3.52. The ions' largest parts come from the vibrations at 51 cm⁻¹ (+3.00 pm/V, with its kinetic energy 58% on In, 26% on Te and 13% on Ga), 97 cm⁻¹ (−1.04 pm/V, with 96% on Te) and 85 cm⁻¹ (+0.93 pm/V, with 76% on Te and 15% on In).", "The electrons' refractive index n at low frequency is 3.347 for light polarised along a; 3.546 along b; 4.587 at θ = 1° from z and φ = 0° from x (x lies along a, and z is normal to a and b). A field E changes the refractive index n by −n³rE/2.", "The product n³r reaches 370 pm/V, for about the same light and field as r.", "The ratio of n³r to the clamped permittivity along the field reaches 16.8 pm/V, for about the same light and field as r.", "The remaining notes are on the crystal's structure and ground state.", "In a separate calculation of its elastic constants at 0 K, a strain lowered the structure's energy, so it came out mechanically unstable. These values are for it undistorted."]}, "run_times": {"this_property": ["r²SCAN DFPT Raman tensors and χ⁽²⁾ with their ground state (8 atoms, 4×4×4 k-mesh, 448-point k-mesh for the density and further k-points of its own for the field's response): 23 min on 16 vCPUs (Intel Xeon).", "r²SCAN+rVV10 finite-difference Γ-point phonons with their ground state (8 atoms, 168 k-points): 89 s on 16 vCPUs (AMD EPYC).", "r²SCAN DFPT permittivity and Born charges with their ground state (8 atoms, 168 k-points, further k-points of its own for the field's response): 64 s on 16 vCPUs (AMD EPYC).", "Together these used 6.8 vCPU-hours."]}}